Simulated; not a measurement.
{"formula": "La2Pd2Sb", "space_group": "P4/mbm", "property": "relaxed structure and formation energy", "method": {"name": "r²SCAN", "program": "dft", "known_error": "On compounds other than oxides and halides in our tests, it missed measured formation enthalpies by 0.06 eV per atom and volumes by 1.6% on average. Its competing phases and elements may have used any of our builds. Put on one zero, their energies agreed within 0.13 meV per atom in nine of ten, but about one magnetic run in fifty ended in another state."}, "notes": ["A learned potential took the relaxation's first steps, and DFT finished it. No distortion of lower symmetry was looked for, except any that an order of spins or orbitals brings, so the crystal may be unstable against one.", "The values with spin–orbit coupling rest on a further run, with no atom moved. All the others leave it out.", "The hull is built from a list of measured and predicted phases of these elements, in the same method. Most of those were relaxed by a learned potential and then loosely by DFT, which in a few left the potential's cell as it was.", "In our tests the cohesive energies of 22 transition metals missed by 0.4 eV per atom on average, and a compound carries its elements' errors in proportion.", "The states at the Fermi level are averaged over about 0.1 eV.", "The formation energy is relative to double hcp La, fcc Pd (ferromagnetic in r²SCAN, unlike the real metal; the moments lower that metal by about 10 meV per Pd atom) and rhombohedral Sb.", "Our list of phases has no other structure of this formula, so none was compared."], "values": {"formation_energy_eV_per_atom": -1.053, "energy_above_hull_meV_per_atom": 78, "cohesive_energy_eV_per_atom": 4.77, "band_gap_eV": 0.0, "states_at_fermi_level_per_eV_per_atom": 0.67, "unenhanced_sommerfeld_coefficient_mJ_per_K2_per_mol_of_atoms": 1.57, "density_g_per_cm3": 8.22, "volume_Å3_per_atom": 24.74, "magnetic_order": "none", "formation_energy_with_spin_orbit_eV_per_atom": -1.051, "band_gap_with_spin_orbit_eV": 0.0, "states_at_fermi_level_with_spin_orbit_per_eV_per_atom": 0.66, "dimensions_of_bonding": 3, "is_polar": false, "nearest_neighbours_Å": {"Pd–Pd": 2.73, "La–Pd": 2.96, "Pd–Sb": 3.05}, "neighbours": {"La": "6 Pd (2 at 2.96 and 4 at 3.18 Å), 4 Sb at 3.51 Å and 5 La (1 at 3.98 and 4 at 4.00 Å)", "Pd": "1 Pd at 2.73 Å, 6 La (2 at 2.96 and 4 at 3.18 Å) and 2 Sb at 3.05 Å", "Sb": "4 Pd at 3.05 Å and 8 La at 3.51 Å [distorted cuboctahedron]"}, "lowest_mixture_of_other_formulas": [{"formula": "La3Pd5", "space_group": "Fdd2", "share_of_atoms": 0.533, "formation_energy_eV_per_atom": -0.879, "structure_is_by_analogy": true}, {"formula": "LaSb", "space_group": "Fm-3m", "share_of_atoms": 0.267, "formation_energy_eV_per_atom": -1.534, "structure_is_from": "the Materials Project"}, {"formula": "LaPdSb", "space_group": "P6_3/mmc", "share_of_atoms": 0.2, "formation_energy_eV_per_atom": -1.268, "structure_is_from": "the Materials Project"}], "energy_above_that_mixture_meV_per_atom": 78}, "structure": {"cell": {"a": 7.718, "c": 4.154}, "sites": [["La", "4g", 0.1824, 0.6824, 0], ["Pd", "4h", 0.3752, 0.8752, 0.5], ["Sb", "2b", 0, 0, 0.5]], "relaxed_in": "r²SCAN", "before_relaxation": {"source": "a calculated one from the Alexandria database", "space_group": "P4/mbm", "cell": {"a": 7.73, "c": 4.169}, "sites": [["La", "4g", 0.1809, 0.6809, 0], ["Pd", "4h", 0.3741, 0.8741, 0.5], ["Sb", "2b", 0, 0, 0.5]]}}, "notes_on_the_results": {"notes": ["The relaxed crystal is itself among the listed phases, one from Alexandria.", "No lower state came from starting with parallel or opposed spins. The first, coarse run had moments, which died in the relaxation."]}, "run_times": {"relaxation_and_ground_state": ["The learned potential PET-MAD, first guess at the structure, which DFT may not use (10 atoms): 11 s on 4 vCPUs (AMD EPYC).", "r²SCAN single point, 9 runs (10 atoms): from 9 s (160 k-points, light settings) to 38 s (160 k-points, spin-polarised, light settings) on 4 vCPUs (AMD EPYC), summing to 3.3 min.", "r²SCAN single point, 3 runs (20 atoms, 96 k-points, spin-polarised, light settings): 16 to 24 s each on 16 vCPUs (AMD EPYC), summing to 56 s.", "r²SCAN relaxation, 2 runs (10 atoms, 160 k-points, spin-polarised, 4 steps): 15 to 18 s each on 16 vCPUs (AMD EPYC).", "r²SCAN single point with band energies (10 atoms, 180 k-points, bands at 109 k-points): 13 s on 16 vCPUs (AMD EPYC).", "r²SCAN single point with density of states (10 atoms, 108 k-points, 864-point k-mesh for the density of states): 28 s on 4 vCPUs (AMD EPYC).", "r²SCAN+SOC single point with density of states (10 atoms, 108 k-points, 864-point k-mesh for the density of states): 32 s on 16 vCPUs (AMD EPYC).", "Together these used 52 vCPU-minutes."]}}